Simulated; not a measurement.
{"formula": "NaMo3O4(PO4)3", "space_group": "P-1", "property": "electric field gradients and quadrupole couplings", "method": {"name": "r²SCAN+U (U = 2.7 eV on Mo)", "program": "dft", "known_error": "In our tests on 74 crystals, none a known magnet or with a U, 83 quadrupole couplings lay typically 10% from the measured ones, but small ones can be far off, and in four salts with nearly degenerate d orbitals Fe's Mössbauer splittings were mostly 1.6 to 3 times too large."}, "notes": ["The gradients are for atoms at rest. Vzz is the tensor's principal value of largest size. A coupling is the size of eQVzz/h, for the isotope's tabulated quadrupole moment Q (Stone, IAEA, INDC(NDS)-0833, 2021). A site's number counts its element's sites in the structure's order.", "The gradients are those of the magnetic state, whose order, uneven filling of the orbitals or slight distortion can give a site a gradient or an asymmetry that the structure's symmetry forbids. Where it makes a site's atoms differ, the largest is given. An NQR line leaves out the hyperfine field of that order, which would split it.", "The remaining notes are on the crystal's structure and ground state.", "The gap in r²SCAN+U may be too narrow, but a U on Mo or W can also open a gap in a crystal that is really a metal.", "r²SCAN+U can choose the wrong magnetic order, or give one to a crystal that really has none.", "A U can give moments to a compound with one d electron that really has none, as it does the metal SrVO₃, and VO₂, whose ions really pair."], "caution": "The crystal's structure or ground state is in some doubt; see the notes after the results.", "values": {"sites": {"Na": {"Vzz_1e21_V_per_m2": -1.09, "asymmetry": 0.74, "Vzz_axis": "at 30° to its shortest bond (to O)", "isotope": "23Na", "quadrupole_coupling_size_MHz": 2.73, "highest_NQR_line_MHz": 1.48}, "Mo1": {"Vzz_1e21_V_per_m2": 14.1, "asymmetry": 0.1, "isotope": "95Mo", "quadrupole_coupling_size_MHz": 7.5, "highest_NQR_line_MHz": 2.25}, "Mo2": {"Vzz_1e21_V_per_m2": 5.68, "asymmetry": 0.37, "isotope": "95Mo", "quadrupole_coupling_size_MHz": 3.02, "highest_NQR_line_MHz": 0.884}, "Mo3": {"Vzz_1e21_V_per_m2": -10.7, "asymmetry": 0.51, "isotope": "95Mo", "quadrupole_coupling_size_MHz": 5.69, "highest_NQR_line_MHz": 1.63}, "P1": {"Vzz_1e21_V_per_m2": -1.3, "asymmetry": 0.42}, "P2": {"Vzz_1e21_V_per_m2": 1.04, "asymmetry": 0.72}, "P3": {"Vzz_1e21_V_per_m2": 1.83, "asymmetry": 0.73}, "O1": {"Vzz_1e21_V_per_m2": 9.67, "asymmetry": 0.49, "isotope": "17O", "quadrupole_coupling_size_MHz": 5.99, "highest_NQR_line_MHz": 1.72}, "O2": {"Vzz_1e21_V_per_m2": 10.4, "asymmetry": 0.42, "isotope": "17O", "quadrupole_coupling_size_MHz": 6.45, "highest_NQR_line_MHz": 1.87}, "O3": {"Vzz_1e21_V_per_m2": -2.64, "asymmetry": 0.22, "isotope": "17O", "quadrupole_coupling_size_MHz": 1.63, "highest_NQR_line_MHz": 0.485}, "O4": {"Vzz_1e21_V_per_m2": 10.2, "asymmetry": 0.11, "isotope": "17O", "quadrupole_coupling_size_MHz": 6.32, "highest_NQR_line_MHz": 1.89}, "O5": {"Vzz_1e21_V_per_m2": 10.1, "asymmetry": 0.45, "isotope": "17O", "quadrupole_coupling_size_MHz": 6.22, "highest_NQR_line_MHz": 1.8}, "O6": {"Vzz_1e21_V_per_m2": 11.3, "asymmetry": 0.12, "isotope": "17O", "quadrupole_coupling_size_MHz": 7.02, "highest_NQR_line_MHz": 2.1}, "O7": {"Vzz_1e21_V_per_m2": 9.97, "asymmetry": 0.25, "isotope": "17O", "quadrupole_coupling_size_MHz": 6.17, "highest_NQR_line_MHz": 1.83}, "O8": {"Vzz_1e21_V_per_m2": 10.6, "asymmetry": 0.26, "isotope": "17O", "quadrupole_coupling_size_MHz": 6.58, "highest_NQR_line_MHz": 1.95}, "O9": {"Vzz_1e21_V_per_m2": 9.21, "asymmetry": 0.27, "isotope": "17O", "quadrupole_coupling_size_MHz": 5.7, "highest_NQR_line_MHz": 1.69}, "O10": {"Vzz_1e21_V_per_m2": -4.81, "asymmetry": 0.26, "isotope": "17O", "quadrupole_coupling_size_MHz": 2.98, "highest_NQR_line_MHz": 0.883}, "O11": {"Vzz_1e21_V_per_m2": 10.6, "asymmetry": 0.16, "isotope": "17O", "quadrupole_coupling_size_MHz": 6.57, "highest_NQR_line_MHz": 1.96}, "O12": {"Vzz_1e21_V_per_m2": 10.0, "asymmetry": 0.24, "isotope": "17O", "quadrupole_coupling_size_MHz": 6.21, "highest_NQR_line_MHz": 1.84}, "O13": {"Vzz_1e21_V_per_m2": -5.75, "asymmetry": 0.44, "isotope": "17O", "quadrupole_coupling_size_MHz": 3.56, "highest_NQR_line_MHz": 1.03}, "O14": {"Vzz_1e21_V_per_m2": 10.5, "asymmetry": 0.28, "isotope": "17O", "quadrupole_coupling_size_MHz": 6.49, "highest_NQR_line_MHz": 1.92}, "O15": {"Vzz_1e21_V_per_m2": 5.31, "asymmetry": 0.65, "isotope": "17O", "quadrupole_coupling_size_MHz": 3.29, "highest_NQR_line_MHz": 0.923}, "O16": {"Vzz_1e21_V_per_m2": 10.2, "asymmetry": 0.37, "isotope": "17O", "quadrupole_coupling_size_MHz": 6.34, "highest_NQR_line_MHz": 1.85}}}, "structure": {"cell": {"a": 6.421, "b": 7.596, "c": 12.842, "alpha": 79.6, "beta": 78.93, "gamma": 82.52}, "sites": [["Na", "2i", 0.0909, 0.3117, 0.3252], ["Mo", "2i", 0.0863, 0.2536, 0.8375], ["Mo", "2i", 0.2966, 0.7871, 0.4613], ["Mo", "2i", 0.4372, 0.7956, 0.8542], ["P", "2i", 0.0769, 0.1613, 0.1021], ["P", "2i", 0.1892, 0.1484, 0.5795], ["P", "2i", 0.4399, 0.5141, 0.6839], ["O", "2i", 0.0197, 0.248, 0.5138], ["O", "2i", 0.0811, 0.9603, 0.101], ["O", "2i", 0.1029, 0.5773, 0.1806], ["O", "2i", 0.1226, 0.2656, 0.9885], ["O", "2i", 0.1372, 0.7648, 0.835], ["O", "2i", 0.1209, 0.1739, 0.6964], ["O", "2i", 0.2116, 0.9455, 0.5797], ["O", "2i", 0.2497, 0.1933, 0.1641], ["O", "2i", 0.2789, 0.5912, 0.6105], ["O", "2i", 0.2935, 0.9669, 0.3645], ["O", "2i", 0.3418, 0.3891, 0.7837], ["O", "2i", 0.3584, 0.5821, 0.3756], ["O", "2i", 0.3602, 0.0206, 0.8576], ["O", "2i", 0.3957, 0.231, 0.5264], ["O", "2i", 0.4037, 0.6901, 0.9809], ["O", "2i", 0.4791, 0.332, 0.2726]], "relaxed_in": "r²SCAN+U (U = 2.7 eV on Mo)", "starting_structure": "a measured one from the Crystallography Open Database"}, "ground_state": {"method": "r²SCAN+U", "program": "dft", "energy_above_hull_meV_per_atom": 3, "magnetic_order": "ferrimagnetic"}, "notes_on_the_results": {"notes": ["The remaining notes are on the crystal's structure and ground state.", "Its opposed Mo moments are equal, as in an antiferromagnet, and it counts as ferrimagnetic only because no symmetry relates their sites.", "The electrons with a U may settle in several states, and this is the lowest that a search found in this cell."]}, "run_times": {"this_property": ["r²SCAN+U single point with electric field gradients (46 atoms, 96 k-points, spin-polarised): 3.7 min on 16 vCPUs (Intel Xeon)."]}}